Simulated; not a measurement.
{"formula": "Ca2AtBr3", "space_group": "R-3m", "property": "electric field gradients and quadrupole couplings", "method": {"name": "r²SCAN+rVV10", "program": "dft", "known_error": "In our tests on 74 crystals, 83 quadrupole couplings of various elements lay typically 10% from the measured ones, and within 25% four times in five, though small ones can be far off."}, "notes": ["The gradients are for atoms at rest. Vzz is the tensor's principal value of largest size. A coupling is the size of eQVzz/h, for the isotope's tabulated quadrupole moment Q (Stone, IAEA, INDC(NDS)-0833, 2021). A site's number counts its element's sites in the structure's order.", "Spin–orbit coupling is left out, which can move the gradients at and beside At. In our tests it moved some heavy elements' by next to nothing, and Bi's in Bi₂Se₃ by over half.", "We haven't compared a gradient at At with measurement, so the known error doesn't cover it.", "The remaining notes are on the crystal's structure and ground state.", "Nearly all the compounds of At from which the hull is built are copies of like elements' compounds, so a missing competing phase is likelier than usual.", "Spin–orbit coupling, left out unless a result names it, is strong in At. In our r²SCAN tests it raised four astatides' formation energies by 0.2 eV per At atom, lowered KAtF₄'s by as much, and narrowed the astatides' gaps by up to 0.9 eV.", "The gap of a halide in r²SCAN+rVV10 is typically 25 to 35% too narrow, by our tests.", "With spin–orbit coupling a gap in r²SCAN+rVV10 is usually too narrow, so it needn't be nearer the real one than the gap without."], "structure": {"cell": {"a": 8.592, "c": 20.07}, "sites": [["Ca", "3a", 0, 0, 0], ["Ca", "9e", 0.5, 0, 0], ["At", "6c", 0, 0, 0.2331], ["Br", "18h", 0.1649, 0.8351, 0.5913]], "relaxed_in": "r²SCAN+rVV10", "starting_structure": "a guess, made by putting other elements into another crystal's structure, with its cell estimated from like compounds, by learned potentials and a fit to DFT's volumes"}, "values": {"sites": {"Ca1": {"Vzz_1e21_V_per_m2": 1.17, "asymmetry": 0.0, "isotope": "43Ca", "quadrupole_coupling_size_MHz": 1.15, "highest_NQR_line_MHz": 0.247}, "Ca2": {"Vzz_1e21_V_per_m2": -0.74, "asymmetry": 0.44, "isotope": "43Ca", "quadrupole_coupling_size_MHz": 0.731, "highest_NQR_line_MHz": 0.153}, "At": {"Vzz_1e21_V_per_m2": 10.9, "asymmetry": 0.0}, "Br": {"Vzz_1e21_V_per_m2": -3.07, "asymmetry": 0.68, "Vzz_axis": "along c", "isotope": "79Br", "quadrupole_coupling_size_MHz": 22.9, "highest_NQR_line_MHz": 12.3}}}, "ground_state": {"method": "r²SCAN+rVV10", "program": "dft", "energy_above_hull_meV_per_atom": 10, "magnetic_order": "none"}, "notes_on_the_results": {"notes": ["By Löwdin's projections, Br's p orbital along the axis of Vzz holds 1.85 electrons, and the two across it 1.82 each on average. These counts move charge from anions to cations, so they compare only between sites with like neighbours, and to about 0.03 electron. In our tests an imbalance of under 0.2 electron followed the gradient poorly."]}, "run_times": {"this_property": ["r²SCAN+rVV10 single point with electric field gradients (12 atoms, 98 k-points): 39 s on 4 vCPUs (Intel Xeon).", "r²SCAN+rVV10 single point (12 atoms, 98 k-points): 32 s on 4 vCPUs (Intel Xeon).", "Together these used 4.7 vCPU-minutes."]}}